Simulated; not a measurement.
{"formula": "Ag5Au3", "space_group": "I-4m2", "property": "electric field gradients and quadrupole couplings", "method": {"name": "r²SCAN", "program": "dft", "known_error": "These runs use's own PAW data, which differ from the ground state's."}, "notes": ["The gradients are for atoms at rest. Vzz is the tensor's principal value of largest size. A coupling is the size of eQVzz/h, for the isotope's tabulated quadrupole moment Q (Stone, IAEA, INDC(NDS)-0833, 2021). A site's number counts its element's sites in the structure's order.", "Spin–orbit coupling is left out, which can move the gradients at and beside Au. In our tests it moved some heavy elements' by next to nothing, and Bi's in Bi₂Se₃ by over half."], "caution": "Some of these results are doubtful; see the notes after them.", "values": {"sites": {"Ag1": {"Vzz_1e21_V_per_m2": 1.09, "asymmetry": 0.0}, "Ag2": {"Vzz_1e21_V_per_m2": 2.68, "asymmetry": 0.11}, "Ag3": {"Vzz_1e21_V_per_m2": -1.76, "asymmetry": 0.97}, "Au1": {"Vzz_1e21_V_per_m2": -2.46, "asymmetry": 0.0, "Vzz_axis": "along c", "isotope": "197Au", "quadrupole_coupling_size_MHz": 32.6, "highest_NQR_line_MHz": 16.3}, "Au2": {"Vzz_1e21_V_per_m2": 2.53, "asymmetry": 0.01, "Vzz_axis": "at right angles to c", "isotope": "197Au", "quadrupole_coupling_size_MHz": 33.5, "highest_NQR_line_MHz": 16.8}}}, "structure": {"cell": {"a": 4.103, "c": 16.51}, "sites": [["Ag", "2a", 0, 0, 0], ["Ag", "4e", 0, 0, 0.2503], ["Ag", "4f", 0, 0.5, 0.125], ["Au", "2b", 0, 0, 0.5], ["Au", "4f", 0, 0.5, 0.6258]], "relaxed_in": "r²SCAN", "starting_structure": "a calculated one from the Alexandria database"}, "ground_state": {"method": "r²SCAN", "program": "dft", "energy_above_hull_meV_per_atom": 2, "magnetic_order": "none"}, "notes_on_the_results": {"notes": ["At Au1, a coarser mesh of k-points changes the gradient by 8%.", "By Löwdin's projections in the DFT code, Au1's d orbitals hold 9.80 electrons, and dxy + dx²−y² − (dxz + dyz)/2 − dz² is +0.01, with z along the axis of Vzz; Au2's d orbitals hold 9.81 electrons, and dxy + dx²−y² − (dxz + dyz)/2 − dz² is 0.00, with z along the axis of Vzz. These counts move charge from anions to cations, so they compare only between sites with like neighbours, and to about 0.03 electron. A positive imbalance makes Vzz more positive, but uneven p orbitals, which aren't counted, often outweigh it.", "The gradient at Au1 and Au2 is less sure than the known error says. Those of linear gold(I) were 11 to 38% too small, and those of square-planar gold(III) up to 1.9 mm/s off, most of all where the measured one is near zero.", "At Ag1, Ag2 and Ag3, a coarser mesh of k-points may change the gradient by up to a quarter, or by 0.04 × 10²¹ V/m² where it is small.", "Where the asymmetry is near 1, Vzz's sign and axis say little."]}, "run_times": {"this_property": ["r²SCAN single point with electric field gradients (8 atoms, 3,087 k-points): 2.7 min on 4 vCPUs (Intel Xeon).", "r²SCAN single point with electric field gradients on a coarser k-mesh as a check (8 atoms, 1,600 k-points): 49 s on 4 vCPUs (Intel Xeon).", "r²SCAN single point (8 atoms, 675 k-points): 46 s on 4 vCPUs (AMD EPYC).", "Together these used 17 vCPU-minutes."]}}